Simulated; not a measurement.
{"formula": "Cs2VCl3F", "space_group": "Immm", "property": "relaxed structure and formation energy", "method": {"name": "r²SCAN+U+rVV10 (U = 1 eV on V)", "program": "dft", "known_error": "On oxides and halides with a U in our tests, it missed measured formation enthalpies by 0.03 eV per atom and volumes by 2% on average. Its competing phases and elements may have used any of our builds. Put on one zero, their energies agreed within 0.13 meV per atom in nine of ten, but about one magnetic run in fifty ended in another state."}, "notes": ["A learned potential took the relaxation's first steps, and DFT finished it. No distortion of lower symmetry was looked for, except any that an order of spins or orbitals brings, so the crystal may be unstable against one.", "The hull is built from a list of measured and predicted phases of these elements, in the same method. Most of those were relaxed by a learned potential and then loosely by DFT, which in a few left the potential's cell as it was.", "The energies of the metals with a U, and of O₂, F₂ and Cl₂, each have a shift that is fitted to measured formation enthalpies.", "In our tests on fluorides of Cr and Co, the method favoured the metal's higher valence by about 0.2 eV per metal atom, which bears on the energy above the hull.", "A label such as Cl1 counts that element's sites, in the structure's order.", "The formation energy is relative to bcc Cs, V's fitted energy, Cl₂'s fitted energy and F₂'s fitted energy.", "Our list of phases has no other structure of this formula, so none was compared.", "Its gap is called direct or indirect in the zone of the magnetic cell, which is twice as large as the crystal's primitive cell and folds its bands.", "In our tests on five chlorides and bromides, the gap in r²SCAN with a U was up to 1.5 eV too narrow. We have tested no fluoride, whose gap may be several eV too narrow.", "r²SCAN+U+rVV10 can choose the wrong magnetic order, or give one to a crystal that really has none."], "values": {"formation_energy_eV_per_atom": -2.266, "energy_above_hull_meV_per_atom": 62, "band_gap_eV": 2.82, "gap_is_direct": true, "least_direct_gap_eV": 2.82, "density_g_per_cm3": 3.84, "volume_Å3_per_atom": 27.29, "magnetic_order": "antiferromagnetic", "kind_of_order_is_decided_in_this_method": true, "net_moment_μB_per_formula_unit": 0.0, "dimensions_of_bonding": 3, "is_polar": false, "nearest_neighbours_Å": {"V–F": 2.13, "V–Cl": 2.52, "Cs–Cl": 3.33}, "neighbours": {"Cs": "7 Cl (2 at 3.33, 4 at 3.37 and 1 at 3.49 Å) and 2 F at 3.65 Å", "V": "2 F at 2.13 Å (180° apart) and 4 Cl (2 at 2.52 and 2 at 2.61 Å) [VF₂Cl₄ octahedron]", "Cl1": "2 V at 2.61 Å (180° apart) and 4 Cs at 3.33 Å", "Cl2": "1 V at 2.52 Å and 5 Cs (4 at 3.37 and 1 at 3.49 Å)", "F": "2 V at 2.13 Å (180° apart) and 4 Cs at 3.65 Å"}, "lowest_mixture_of_other_formulas": [{"formula": "CsCl", "space_group": "Pm-3m", "share_of_atoms": 0.429, "formation_energy_eV_per_atom": -2.285, "structure_is_from": "the Materials Project"}, {"formula": "CsVCl3", "space_group": "P6_3/mmc", "share_of_atoms": 0.357, "formation_energy_eV_per_atom": -1.98, "structure_is_from": "the Materials Project"}, {"formula": "VF2", "space_group": "P4_2/mnm", "share_of_atoms": 0.214, "formation_energy_eV_per_atom": -2.994, "structure_is_from": "the Materials Project"}], "energy_above_that_mixture_meV_per_atom": 62}, "structure": {"cell": {"a": 4.27, "b": 5.221, "c": 17.134}, "sites": [["Cs", "4i", 0, 0, 0.3511], ["V", "2a", 0, 0, 0], ["Cl", "2d", 0.5, 0, 0.5], ["Cl", "4i", 0, 0, 0.1472], ["F", "2b", 0, 0.5, 0.5]], "relaxed_in": "r²SCAN+U+rVV10 (U = 1 eV on V)", "before_relaxation": {"source": "a calculated one from the Alexandria database", "space_group": "Immm", "cell": {"a": 4.391, "b": 5.31, "c": 17.563}, "sites": [["Cs", "4i", 0, 0, 0.353], ["V", "2a", 0, 0, 0], ["Cl", "2d", 0.5, 0, 0.5], ["Cl", "4i", 0, 0, 0.1464], ["F", "2b", 0, 0.5, 0.5]]}}, "notes_on_the_results": {"notes": ["Through its 4 Cl and 2 F, V shares corners with 4 V (V–F/Cl–V 180°). That count leaves out Cs.", "Occupations of the d shells' natural orbitals, out of 1 for each spin, with U = 1 eV on V: V, majority 0.99 × 3, 0.13, 0.11 and minority 0.11, 0.09, 0.04, 0.03 × 2."]}, "run_times": {"relaxation_and_ground_state": ["The learned potential PET-OMat, first guess at the structure, which DFT may not use (7 atoms): 12 s on 4 vCPUs (AMD EPYC).", "r²SCAN+U+rVV10 single point, 5 runs (spin-polarised): from 11 s (7 atoms, 64 k-points, light settings) to 19 s (7 atoms, 240 k-points) on 4 vCPUs (Intel Xeon), summing to 73 s.", "r²SCAN+U+rVV10 single point, 5 runs (spin-polarised): from 6 s (14 atoms, 36 k-points, light settings) to 20 s (14 atoms, 144 k-points) on 16 vCPUs (Intel Xeon), summing to 52 s.", "r²SCAN+U+rVV10 relaxation (7 atoms, 64 k-points, spin-polarised, 5 steps): 12 s on 16 vCPUs (Intel Xeon).", "r²SCAN+U+rVV10 single point (7 atoms, 64 k-points, light settings): 40 s on 4 vCPUs (Intel Xeon).", "r²SCAN+U+rVV10 single point with band energies, 2 runs (14 atoms, 144 k-points, spin-polarised): 27 s (bands at 16 k-points) and 55 s (bands at 67 k-points) on 16 vCPUs (Intel Xeon).", "Together these used 47 vCPU-minutes."]}}